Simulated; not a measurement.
{"formula": "BiScO4", "space_group": "Cmmm", "property": "point defect", "of": {"defect": "Bi on Sc's site"}, "method": {"name": "r²SCAN supercell at one k-point, searched from several starting structures in PBEsol, relaxed in VASP, given its energies by single points in our DFT code, corrected for its size, and set against HSE06's band edges", "program": "VASP 6.6.1 for the supercells' structures, with our DFT code for their energies, our DFT code for the band edges and the permittivity, and pydefect 0.10.1 for the correction", "known_error": "This sort of defect wasn't checked systematically, but donors' levels deeper than 0.1 eV were 0.4 eV from measured ones on average, and anion vacancies' 0.6 eV; formation energies were 0.5 eV off for Schottky and Frenkel pairs, nearly all in halides, and a like calculation of neutral oxygen vacancies was 0.8 eV off. All those tests but the oxygen vacancies' had VASP's energies for the supercells, and not our DFT code's. The cells weren't relaxed again in our DFT code, which would usually change the energies only slightly."}, "notes": ["Charges from +2 to 0 were calculated, in a supercell of 72 atoms whose images lie 9.7 Å apart. There, at one mean-value k-point, away from Γ, VASP relaxed ten defect structures with PBEsol, and then, with r²SCAN, the best at each charge that the defect held. A relaxation stops, often at its first step in the second functional, once it is predicted to gain under 4 meV more in the first or 8 meV in the second, and that gain is counted. One that runs out of steps may have up to 50 meV left. The size correction (after Kumagai and Oba) uses a static permittivity of 16.5 to 17.6 by axis.", "Only the nearest neighbours are listed, so longer bonds may be left out."], "caution": "Some of these results are doubtful; see the notes after them.", "structure": {"cell": {"a": 6.735, "b": 6.992, "c": 3.282}, "sites": [["Bi", "2a", 0, 0, 0], ["Sc", "2c", 0.5, 0, 0.5], ["O", "4g", 0.3059, 0, 0], ["O", "4j", 0, 0.1952, 0.5]], "relaxed_in": "r²SCAN", "starting_structure": "a calculated one from the Alexandria database"}, "values": {"host_band_gap_eV": 1.75, "stable_charges": [2, 1], "further_charges_may_be_stable": true, "transition_levels": [{"charges": "+2/+1", "above_valence_band_eV": null, "below_conduction_band_eV": null}], "formation_energy_with_fermi_level_at_valence_band_top_eV": {"+2": -2.88, "+1": null}, "formation_energy_with_fermi_level_in_mid_gap_eV": -1.13, "growth_for_these_energies": {"chemical_potentials_from_elements_at_0_K_eV": {"Bi": -3.3, "Sc": -9.64}, "in_equilibrium_with": ["the phases into which the crystal would decompose, in its place", "solid BiO₂ from the Materials Project", "solid Sc₂O₃ from the Materials Project"]}}, "ground_state": {"method": "r²SCAN", "program": "our DFT code", "energy_above_hull_meV_per_atom": 22, "magnetic_order": "none"}, "notes_on_the_results": {"notes": ["Aligned by the mean electrostatic potential, HSE06's valence-band top lies 0.81 eV below r²SCAN's, and its conduction-band bottom 0.26 eV above r²SCAN's, whose gap is 0.67 eV with the supercell's settings. These values leave out spin–orbit coupling, which widens the ground state's gap by 0.04 eV. Unless it is said below, a deep level stays put while those edges move, so its depth changes by that edge's shift.", "The formation energies and levels are from single points in our DFT code with r²SCAN, at the same k-point, on the structures that VASP relaxed: the perfect cell's and the defect's at charges of +2, +1 and 0. The elements' energies are our DFT code's too, as the chemical potentials are. The structures, the spins, the orbitals that decide which states count and the band masses are VASP's. So are r²SCAN's own gap and band edges above.", "The level (+2/+1) isn't settled: at a charge of +1, not every starting structure settled in the search for a distortion that traps its electron. It isn't known whether the defect can turn negative.", "At a charge of +2, it has 6 O at 2.09 to 2.12 Å, where Sc had 6 O at 2.10 to 2.13 Å.", "By these energies the crystal can't form from O₂ at 1000 K and 1 bar (−1.10 eV for O), so, of the growths that its competing phases allow, the one that needs the least of that gas is taken, whether or not it is the best. These energies put the crystal 20 meV per atom above its competing phases of other formulas, which is within the functional's error, so it is taken as level with them, which narrows the chemical potentials' range or fixes them.", "These further numbers aren't settled. By r²SCAN's own states, at +2, +1 and 0, (+2/+1) lies 0.26 eV inside the conduction band, and (+1/0) lies 0.28 eV inside the conduction band. A carrier in a wide orbital is counted from its band edge there, and moves with it from r²SCAN to HSE06. The energy of so spread an electron depends on the cell. At its one k-point, the perfect crystal's lowest empty level lies 0.80 eV above the conduction-band bottom.", "Whether a charge more negative than +1 is stable isn't known, since that turns on an energy that this method can't give.", "These numbers aren't settled, and are only for information. With the Fermi level at the valence-band top, the formation energy came out at −1.19 eV or less at a charge of +1 and 0.55 eV or less at 0. A bound isn't a run's energy, but that of the next charge with a weakly bound carrier added.", "With the Fermi level less than 1.44 eV above the valence-band top its energy is below zero, so it would form until it had pushed the Fermi level back.", "The remaining notes are on the crystal's structure and ground state.", "At its size, the gap in r²SCAN is typically 20 to 40% too narrow, by our tests, and can be under half the real one."]}, "run_times": {"this_property": ["Our DFT code, r²SCAN single point, 5 runs: from 5 s (6 atoms, 128 k-points) to 44 s (72 atoms, 1 k-point, spin-polarised, charged cell) on 4 vCPUs, summing to 1.9 min.", "Our DFT code, HSE06 single point with band energies (6 atoms, 216 k-points, bands at 1 k-point): 31 s on 16 vCPUs (AMD EPYC).", "Our DFT code, r²SCAN single point with band energies (6 atoms, 216 k-points, bands at 4 k-points): 6 s on 4 vCPUs (AMD EPYC).", "Our DFT code, r²SCAN DFPT Γ-point phonons, permittivity and Born charges with their ground state (6 atoms, 512 k-points, further k-points of its own for the field's response): 42 s on 16 vCPUs (AMD EPYC).", "pydefect, finite-size charge corrections, 10 runs: 2 to 3 s each on 4 vCPUs (AMD EPYC), summing to 21 s.", "Its runs, timed or not, include those on the perfect crystal, and any on an element, but not those behind its hull of competing phases."]}}